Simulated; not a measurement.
{"material": "amorphous SiO₂/largely crystalline HfO₂ with an oxide layer of 75% Al and 25% Ho", "family": "dipole layers between amorphous silica and largely crystalline hafnia", "design": {"dopant": "Al", "codopant": "Ho", "share": 25}, "added_cations_1e14_per_cm2": {"Al": 5.44, "Ho": 1.81}, "method": "Learned potentials made this structure. NEP89 quenched the two films, and PET-MAD relaxed them, and then, with every mass set to 25 u, melted the middle of the stack at 5000 K, held it at 3200 K for 4.5 ps, cooled it to 1400 K in 9 ps and then to 100 K, and relaxed it. r²SCAN in our DFT code at 500 eV (PAW, Γ point, dipole correction) then relaxed it for up to 12 steps, towards 0.12 eV/Å. Atoms tagged 0 stayed where the potentials put them, and those tagged 2 moved as one body. The undoped stacks' and crystalline oxides' values were calculated beforehand in our DFT code, with the same PAW files. A threshold shift is the vacuum step of a blank, which is the same stack with a layer of HfO₂, less this stack's. The learned potential is poor for open 4f shells, so it melted Y in place of Ho, and only the DFT relaxation tells the two apart. There Ho is trivalent, with its 4f electrons held in the core, so their levels are left out of the gap.", "check_against_measurements": "This method missed its check: for six elements, differences between mean shifts were 0.32 V off, where 0.25 was allowed and predicting no change gives 0.44. That supports a large change's direction, and not its size. The other quantities are unchecked. Measured with Al alone, in other stacks: +40 mV for each 10¹⁴/cm² (Suarez-Segovia et al., IEEE Electron Device Letters), and +0.12 V for 0.56 nm of its oxide (Zheng et al., IEEE Transactions on Electron Devices, 2022). No measured shift was compared for Ho.", "limits": "There is no silicon channel, gate metal or fixed charge, and the layer was put at the interface by hand. The potentials have no explicit long-range electrostatics. PET-MAD's energies favour large dipoles more than r²SCAN's do, so it probably exaggerates differences between layers. The slab's free faces can set its gap. The melt's height is fixed by an assumed volume for each oxide, which the added thickness mostly repeats.", "note": "This is one small glass. Its step scatters from glass to glass by 0.6 to 1.2 V, depending on the layer, so only the mean of many is a prediction. A state's shares are as our DFT code divides it among the atoms, and another division would give other shares.", "caution": "Some of these results are doubtful; see the notes after them.", "zero_of_the_shifts": "The blank only adds HfO₂ to HfO₂, which should shift nothing, yet its vacuum step lies 0.26 ± 0.05 V from that of the stack with no layer, for an unknown cause. So the zero of these shifts is unsure by about that much, and those from the blank were mostly more negative than the measured ones.", "threshold_shift_of_all_cells_V": {"mean": 0.084, "standard_error": 0.072, "cells": 127, "mean_from_the_stack_with_no_layer": 0.348}, "r2SCAN": {"vacuum_step_hafnia_less_silica_eV": -0.925, "slab_gap_eV": 4.595, "highest_filled_state_shares": {"O": 0.95, "Si": 0.0, "Hf": 0.05, "Al": 0.0, "Ho": 0.0}, "lowest_empty_state_shares": {"O": 0.4, "Si": 0.0, "Hf": 0.6, "Al": 0.0, "Ho": 0.0}, "threshold_shift_V": -0.693, "largest_force_left_eV_per_angstrom": 0.08, "dopants": {"Al": {"effective_coordination_number": 4.16, "oxygen_bond_angstrom": 1.784, "share_of_its_oxygens_on_Si": 0.57, "share_of_its_oxygens_on_Hf": 0.38}, "Ho": {"effective_coordination_number": 4.64, "oxygen_bond_angstrom": 2.235, "share_of_its_oxygens_on_Si": 0.6, "share_of_its_oxygens_on_Hf": 0.4}}, "Si_O_Si_bridges": 41, "oxygens_on_one_Si": 14, "O_O_bonds": 0}, "structure_from_the_learned_potentials": {"cell_angstrom": [10.5, 10.5, 29.0], "elements": "O O O O O O Si Si O Si Si O Si Si O O O Si O O O O O Si O Si O O O O O O Si O O Si Si Si O Si O O O O Si O O O Si O O Si Si Si O Si O O O Si O Si O O O Si O O O Si O O O Hf O Hf O O Hf O O O O O Hf Hf O O O O O O Hf O Hf O O O O Hf O O O O O O Hf Hf Hf Hf O O Hf O O O Hf Hf O O O Hf O O O Hf Hf Hf O Hf O O O Hf Hf O O Hf O O O O O Hf O Al O Ho O Al O O O Al Al O Ho O O Al O O O Al", "tags": "01001011010111000000111110000110010111011001010100001110001000111111111121122112221212221211211211112221111212112222212221212222212112111211211111111111111111111111", "positions_angstrom": [[6.141, 8.973, 7.529], [0.092, 3.968, 12.601], [9.391, 1.949, 9.288], [10.166, 5.298, 6.482], [1.024, 7.737, 10.046], [6.963, 2.756, 8.641], [8.366, 3.209, 9.408], [10.49, 10.386, 12.22], [1.742, 6.793, 5.71], [4.55, 8.867, 10.733], [8.683, 5.002, 7.089], [9.159, 0.336, 11.375], [8.946, 3.818, 12.48], [8.949, 10.331, 14.69], [5.403, 3.307, 6.683], [3.148, 7.397, 7.887], [1.824, 9.548, 8.212], [3.17, 6.574, 6.483], [3.683, 3.306, 8.661], [4.172, 9.455, 9.278], [5.993, 9.256, 11.326], [8.444, 2.848, 13.611], [9.25, 6.946, 11.093], [3.473, 3.385, 10.306], [4.456, 7.202, 10.567], [0.199, 6.823, 6.233], [8.494, 9.266, 6.805], [4.538, 7.1, 5.754], [6.724, 8.22, 5.233], [3.536, 1.879, 10.947], [2.736, 4.556, 13.374], [7.877, 6.436, 6.867], [0.592, 8.653, 8.799], [2.066, 4.057, 10.847], [10.077, 9.801, 9.282], [9.046, 0.42, 9.747], [0.282, 7.418, 11.431], [5.128, 9.625, 15.565], [7.638, 0.006, 9.043], [7.852, 6.507, 11.733], [6.565, 9.266, 16.388], [3.407, 5.007, 6.734], [8.854, 4.558, 8.662], [1.137, 6.275, 12.167], [5.357, 8.448, 6.172], [8.132, 5.259, 12.787], [4.016, 9.436, 6.514], [2.972, 1.091, 13.452], [8.147, 7.855, 6.023], [7.968, 3.675, 6.403], [6.979, 1.038, 6.695], [7.304, 10.127, 7.516], [2.875, 0.69, 11.898], [5.245, 5.821, 10.152], [7.158, 3.943, 16.205], [4.506, 4.257, 7.65], [0.11, 7.644, 7.635], [5.345, 5.358, 8.563], [7.288, 7.497, 12.935], [3.329, 9.028, 7.962], [9.567, 7.525, 5.255], [6.842, 2.643, 7.031], [8.361, 3.501, 10.998], [1.154, 2.454, 17.803], [5.194, 0.776, 15.353], [4.194, 4.639, 14.193], [4.598, 4.475, 10.839], [3.457, 9.684, 11.658], [6.788, 6.085, 10.623], [1.543, 4.704, 12.251], [10.298, 0.298, 13.8], [1.266, 0.621, 11.578], [10.263, 3.534, 23.765], [3.175, 9.112, 18.244], [8.542, 2.748, 18.205], [10.262, 10.224, 22.24], [5.012, 9.106, 21.952], [6.793, 5.169, 20.003], [4.89, 6.489, 19.659], [5.011, 6.384, 21.753], [5.012, 3.854, 21.943], [6.76, 3.535, 23.762], [5.108, 2.603, 17.833], [8.512, 9.11, 21.947], [4.931, 1.344, 19.586], [6.762, 4.973, 22.233], [10.264, 6.34, 23.705], [10.26, 1.091, 23.716], [6.68, 2.439, 19.844], [1.511, 9.104, 21.948], [10.254, 5.228, 20.045], [3.3, 5.273, 20.15], [1.511, 7.632, 23.336], [3.169, 10.5, 20.047], [3.165, 3.546, 17.633], [8.513, 3.859, 21.951], [6.798, 10.49, 20.137], [8.914, 1.099, 15.71], [10.151, 7.719, 19.829], [6.789, 9.285, 18.484], [5.02, 1.133, 21.755], [8.512, 6.387, 21.75], [3.259, 8.78, 23.767], [6.707, 7.701, 19.732], [3.253, 7.769, 19.85], [1.416, 10.362, 18.041], [6.723, 3.808, 18.344], [1.512, 2.385, 23.341], [8.461, 6.567, 19.592], [5.011, 7.634, 23.339], [7.622, 10.356, 13.736], [10.138, 3.967, 16.249], [10.264, 4.971, 22.233], [3.262, 6.338, 23.709], [1.516, 6.382, 21.751], [10.26, 8.782, 23.764], [3.262, 10.219, 22.238], [10.265, 9.119, 18.437], [6.761, 6.341, 23.708], [6.762, 8.783, 23.765], [8.513, 1.139, 21.756], [1.477, 1.252, 19.576], [1.514, 3.852, 21.947], [2.748, 2.485, 15.915], [3.263, 3.532, 23.764], [3.263, 4.97, 22.234], [8.511, 7.637, 23.335], [5.013, 2.387, 23.338], [3.264, 1.09, 23.708], [8.518, 1.354, 19.679], [1.508, 1.132, 21.758], [10.303, 10.412, 20.075], [1.446, 7.858, 18.041], [6.762, 10.225, 22.24], [10.31, 3.88, 18.473], [5.262, 8.964, 14.109], [8.495, 6.284, 15.212], [8.512, 2.386, 23.342], [4.708, 7.587, 17.865], [10.32, 2.466, 19.963], [6.766, 1.092, 23.716], [1.685, 4.951, 18.178], [5.027, 5.125, 18.028], [1.605, 6.484, 19.597], [8.439, 7.885, 17.819], [3.854, 1.762, 14.758], [5.007, 10.28, 18.339], [6.989, 2.147, 14.994], [8.594, 5.265, 17.997], [8.658, 4.886, 16.231], [8.535, 10.372, 18.271], [0.154, 8.776, 12.285], [3.166, 2.48, 19.387], [6.914, 6.155, 14.216], [6.532, 9.165, 12.966], [4.852, 3.128, 14.271], [0.468, 2.118, 15.689], [9.131, 8.922, 15.418], [3.857, 5.172, 15.734], [4.897, 6.295, 16.659], [6.287, 6.837, 15.765], [5.395, 5.525, 13.599], [3.708, 9.306, 16.258], [7.884, 7.837, 16.09]]}, "structure_after_r2SCAN": {"cell_angstrom": [10.5, 10.5, 29.0], "elements": "O O O O O O Si Si O Si Si O Si Si O O O Si O O O O O Si O Si O O O O O O Si O O Si Si Si O Si O O O O Si O O O Si O O Si Si Si O Si O O O Si O Si O O O Si O O O Si O O O Hf O Hf O O Hf O O O O O Hf Hf O O O O O O Hf O Hf O O O O Hf O O O O O O Hf Hf Hf Hf O O Hf O O O Hf Hf O O O Hf O O O Hf Hf Hf O Hf O O O Hf Hf O O Hf O O O O O Hf O Al O Ho O Al O O O Al Al O Ho O O Al O O O Al", "tags": "01001011010111000000111110000110010111011001010100001110001000111111111121122112221212221211211211112221111212112222212221212222212112111211211111111111111111111111", "positions_angstrom": [[6.141, 8.973, 7.529], [-0.026, 3.831, 12.517], [9.391, 1.949, 9.288], [10.166, 5.298, 6.482], [0.982, 7.733, 10.056], [6.963, 2.756, 8.641], [8.354, 3.2, 9.395], [10.362, 10.31, 12.264], [1.742, 6.793, 5.71], [4.453, 8.856, 10.742], [8.683, 5.002, 7.089], [9.057, 0.27, 11.382], [8.826, 3.755, 12.452], [8.735, 10.188, 14.741], [5.403, 3.307, 6.683], [3.148, 7.397, 7.887], [1.824, 9.548, 8.212], [3.17, 6.574, 6.483], [3.683, 3.306, 8.661], [4.172, 9.455, 9.278], [5.897, 9.239, 11.316], [8.264, 2.812, 13.585], [9.134, 6.996, 11.039], [3.359, 3.378, 10.275], [4.36, 7.192, 10.564], [0.199, 6.823, 6.233], [8.494, 9.266, 6.805], [4.538, 7.1, 5.754], [6.724, 8.22, 5.233], [3.382, 1.89, 10.971], [2.615, 4.383, 13.157], [7.877, 6.436, 6.867], [0.592, 8.653, 8.799], [1.9, 4.037, 10.67], [10.077, 9.801, 9.282], [9.041, 0.415, 9.753], [0.185, 7.383, 11.406], [4.801, 9.496, 15.468], [7.638, 0.006, 9.043], [7.774, 6.49, 11.713], [6.216, 9.081, 16.287], [3.407, 5.007, 6.734], [8.854, 4.558, 8.662], [0.963, 6.168, 12.103], [5.357, 8.448, 6.172], [8.104, 5.235, 12.725], [4.016, 9.436, 6.514], [2.775, 1.051, 13.468], [8.147, 7.855, 6.023], [7.968, 3.675, 6.403], [6.979, 1.038, 6.695], [7.304, 10.127, 7.516], [2.725, 0.683, 11.909], [5.157, 5.811, 10.155], [6.775, 3.714, 16.107], [4.506, 4.257, 7.65], [0.11, 7.644, 7.635], [5.345, 5.358, 8.563], [7.147, 7.425, 12.929], [3.329, 9.028, 7.962], [9.567, 7.525, 5.255], [6.842, 2.643, 7.031], [8.235, 3.448, 10.976], [0.738, 2.184, 17.747], [4.912, 0.657, 15.339], [4.032, 4.551, 14.016], [4.458, 4.483, 10.815], [3.338, 9.697, 11.617], [6.698, 6.066, 10.621], [1.389, 4.601, 12.117], [10.1, 0.158, 13.856], [1.113, 0.583, 11.613], [9.786, 3.159, 23.633], [2.725, 8.842, 18.078], [8.055, 2.448, 18.11], [9.784, 9.85, 22.107], [4.534, 8.731, 21.82], [6.299, 4.831, 19.872], [4.451, 6.18, 19.526], [4.533, 6.009, 21.621], [4.535, 3.48, 21.811], [6.282, 3.16, 23.63], [4.614, 2.379, 17.855], [8.034, 8.735, 21.814], [4.482, 1.035, 19.508], [6.284, 4.598, 22.101], [9.786, 5.966, 23.572], [9.782, 0.716, 23.584], [6.236, 2.116, 19.754], [1.033, 8.73, 21.816], [9.766, 4.887, 19.958], [2.868, 4.883, 19.95], [1.033, 7.257, 23.204], [2.681, 10.121, 19.898], [2.722, 3.342, 17.803], [8.035, 3.485, 21.818], [6.295, 10.152, 20.024], [8.655, 0.985, 15.7], [9.722, 7.379, 19.655], [6.263, 8.935, 18.393], [4.542, 0.759, 21.623], [8.034, 6.012, 21.618], [2.781, 8.406, 23.635], [6.258, 7.376, 19.702], [2.81, 7.42, 19.649], [0.95, 10.076, 17.857], [6.273, 3.512, 18.251], [1.034, 2.011, 23.209], [8.007, 6.266, 19.503], [4.533, 7.259, 23.207], [7.435, 10.23, 13.755], [9.728, 3.723, 16.204], [9.786, 4.596, 22.101], [2.784, 5.963, 23.576], [1.038, 6.007, 21.618], [9.782, 8.407, 23.631], [2.784, 9.844, 22.106], [9.795, 8.816, 18.257], [6.283, 5.966, 23.575], [6.284, 8.408, 23.633], [8.035, 0.764, 21.623], [0.99, 0.896, 19.46], [1.036, 3.478, 21.814], [2.449, 2.428, 15.945], [2.785, 3.157, 23.632], [2.785, 4.596, 22.102], [8.033, 7.262, 23.203], [4.536, 2.012, 23.205], [2.786, 0.715, 23.576], [8.029, 1.018, 19.556], [1.03, 0.758, 21.626], [9.857, 10.042, 19.93], [1.005, 7.579, 17.89], [6.284, 9.85, 22.108], [9.82, 3.555, 18.4], [4.997, 8.891, 13.993], [8.211, 6.103, 15.189], [8.034, 2.012, 23.21], [4.458, 7.411, 17.774], [9.833, 2.105, 19.854], [6.288, 0.717, 23.584], [1.149, 4.705, 18.08], [4.559, 4.908, 17.82], [1.113, 6.21, 19.453], [7.956, 7.582, 17.755], [3.597, 1.727, 14.817], [4.545, 10.038, 18.211], [6.749, 1.982, 14.853], [8.143, 4.973, 17.925], [8.268, 4.665, 16.164], [8.038, 10.048, 18.173], [0.077, 8.705, 12.318], [2.675, 2.134, 19.415], [6.708, 6.013, 14.112], [6.352, 9.065, 12.962], [4.632, 3.029, 14.259], [0.208, 1.981, 15.621], [8.87, 8.791, 15.528], [3.576, 5.273, 15.394], [4.576, 6.158, 16.497], [5.987, 6.682, 15.62], [5.305, 5.309, 13.369], [3.373, 9.099, 16.12], [7.533, 7.664, 16.02]]}, "notes_on_the_results": {"known_limit": "Where our DFT code holds a lanthanide's 4f shell in the core, it uses pslibrary's PAW files with an added f projector. That projector was set by agreement with VASP, so a repeat in VASP isn't wholly independent. "}, "run_times": ["melt and quench of 2 cells with the learned potential PET-MAD, 64 runs (164 atoms): 3,241 to 6,886 s each on 4 vCPUs (AMD EPYC, Intel Xeon).", "r²SCAN relaxation in our DFT code, 128 runs (164 atoms): 120 to 968 s each on 16 vCPUs (AMD EPYC, Intel Xeon).", "HSE06 single point in our DFT code, 4 runs (164 atoms): 566 to 756 s each on 16 vCPUs (AMD EPYC, Intel Xeon)."]}